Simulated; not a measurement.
{"formula": "Pt12InSb3", "space_group": "Fmm2", "property": "Mössbauer parameters", "of": {"nucleus": "121Sb"}, "method": {"name": "r²SCAN", "program": "dft", "known_error": "In our tests its isomer shifts missed 16 measured ones by 0.5 mm/s on average, and its quadrupole couplings missed 83 measured ones of various elements, three of them Sb's, by 10% in the median."}, "notes": ["The parameters are for atoms at rest. Velocities are for the γ ray of 37.13 keV. The coupling is eQVzz, for the ground level's tabulated quadrupole moment Q of −543 mb (Stone, IAEA, INDC(NDS)-0833, 2021). A site's number counts its element's sites in the structure's order.", "The isomer shift is against InSb, from the density at the nucleus by a straight line that is fitted to the measured shifts of 16 sites. In our tests that line put InSb itself at +0.47 mm/s, and not at zero. How well it ranks similar crystals hasn't been tested.", "Spin–orbit coupling is left out, which can move the gradients at and beside Pt, In and Sb. In our tests it moved some heavy elements' by next to nothing, and Bi's in Bi₂Se₃ by over half.", "Where the asymmetry is near 1, the signs and Vzz's axis say little."], "values": {"sites": {"Sb1": {"isomer_shift_mm_per_s": -0.01, "quadrupole_coupling_mm_per_s": 1.43, "Vzz_1e21_V_per_m2": -3.27, "asymmetry": 0.82, "Vzz_axis": "along c"}, "Sb2": {"isomer_shift_mm_per_s": 0.66, "quadrupole_coupling_mm_per_s": -1.05, "Vzz_1e21_V_per_m2": 2.39, "asymmetry": 0.95, "Vzz_axis": "along c"}, "Sb3": {"isomer_shift_mm_per_s": 0.33, "quadrupole_coupling_mm_per_s": 1.07, "Vzz_1e21_V_per_m2": -2.45, "asymmetry": 0.41, "Vzz_axis": "along c"}}, "mean_isomer_shift_mm_per_s": 0.33}, "structure": {"cell": {"a": 5.61, "b": 5.665, "c": 33.893}, "sites": [["Pt", "4a", 0, 0, 0], ["Pt", "4a", 0, 0, 0.1187], ["Pt", "4a", 0, 0, 0.2402], ["Pt", "4a", 0, 0, 0.3611], ["Pt", "8b", 0.25, 0.25, 0.0591], ["Pt", "8b", 0.25, 0.25, 0.1799], ["Pt", "8b", 0.25, 0.25, 0.3009], ["Pt", "8c", 0, 0.2457, 0.9295], ["In", "4a", 0, 0, 0.7411], ["Sb", "4a", 0, 0, 0.4946], ["Sb", "4a", 0, 0, 0.6211], ["Sb", "4a", 0, 0, 0.8613]], "relaxed_in": "r²SCAN", "starting_structure": "a calculated one from the Alexandria database"}, "ground_state": {"method": "r²SCAN", "program": "dft", "energy_above_hull_meV_per_atom": 61, "magnetic_order": "none"}, "notes_on_the_results": {"notes": ["By Löwdin's projections, Sb1's valence shell holds 1.69 s and 3.11 p electrons, of which the p orbital along the axis of Vzz holds 1.05 electrons, and the two across it 1.03 each on average; Sb2's valence shell holds 1.67 s and 3.03 p electrons, of which the p orbital along the axis of Vzz holds 1.00 electrons, and the two across it 1.02 each on average; Sb3's valence shell holds 1.67 s and 3.09 p electrons, of which the p orbital along the axis of Vzz holds 1.03 electrons, and the two across it 1.03 each on average. These counts move charge from anions to cations, so they compare only between sites with like neighbours, and to about 0.03 electron. In our tests an imbalance of under 0.2 electron followed the gradient poorly. In a few test crystals an s electron was worth about −19 mm/s of shift, and a p electron +1."]}, "run_times": {"this_property": ["r²SCAN single point with electric field gradients, 2 runs (16 atoms): 33 s (324 k-points) and 60 s (765 k-points) on 16 vCPUs.", "r²SCAN single point (16 atoms, 324 k-points): 29 s on 16 vCPUs (AMD EPYC).", "Together these used 33 vCPU-minutes."]}}